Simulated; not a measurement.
{"formula": "La2Rh3Bi5", "space_group": "Cmc2_1", "property": "orbital make-up of the electronic states", "method": {"name": "r²SCAN+rVV10, with Löwdin's projections of the states", "program": "our DFT code", "known_error": "In our tests on 61 crystals, our DFT code and VASP agreed within 0.05 eV on a centre and 1 point on a share nine times in ten, but another choice of orbitals often changes a share by 10 to 60% of itself, and typically moves a centre by 0.1 eV, or by 0.3 for an early metal's d and 0.7 for a metal's p."}, "notes": ["Our DFT code projects the states on free atoms' orbitals, made orthogonal by Löwdin's method, and our own script averages over energy, so counts and shares are approximate.", "A shell's centre is the mean energy of the middle 80% of its filled states, over all its element's atoms, and its marks are the means around their 10% and 90% points. Its count includes its share of the bonds, so a formally empty shell has one too.", "Energies are from the Fermi level, and states are counted down to −12 eV, or −17 for La 5d, Bi 6s and Bi 6p. A shell may have gaps between its marks, so its centre is a mean and needn't be a level. Weight in a distant band can pull a mark far out, and the centre too.", "Densities of states are of both spins, and are converged to about 5%, except beside narrow peaks and in dips. Those at the Fermi level are averaged over about 0.1 eV, so beside a steep edge they take in its tail.", "The rest of the states lies in shells that aren't named, such as most elements' outer s, or in no orbital, as between the atoms. Most metals' empty p shells aren't projected on, so their neighbours' counts and shares take in part of that weight.", "The d shell of La is wide enough to take in part of the neighbours' states, so its weight in the filled states and at the Fermi level can be too high.", "The f shell of La is empty in the free atom, so its count is mixed in from other states, and its weight in the filled states and at the Fermi level depends much on the projection.", "These states are calculated without spin–orbit coupling, which would split Bi 6p."], "structure": {"cell": {"a": 4.708, "b": 27.222, "c": 7.611}, "sites": [["La", "4a", 0, 0.0262, 0], ["La", "4a", 0, 0.3316, 0.0315], ["Rh", "4a", 0, 0.1022, 0.7553], ["Rh", "4a", 0, 0.2734, 0.5563], ["Rh", "4a", 0, 0.4477, 0.7905], ["Bi", "4a", 0, 0.0956, 0.3767], ["Bi", "4a", 0, 0.203, 0.834], ["Bi", "4a", 0, 0.2141, 0.2572], ["Bi", "4a", 0, 0.3782, 0.5082], ["Bi", "4a", 0, 0.4545, 0.1683]], "relaxed_in": "r²SCAN+rVV10", "starting_structure": "a calculated one from the Alexandria database"}, "values": {"filled_shells": {"La 5d": {"electrons_per_atom": 2.2, "centre_eV": -2.85, "lower_mark_eV": null, "upper_mark_eV": -0.7}, "La 4f": {"electrons_per_atom": 0.2, "centre_eV": -1.9, "lower_mark_eV": -4.5, "upper_mark_eV": -0.4}, "Rh 4d": {"electrons_per_atom": 8.5, "centre_eV": -2.51, "lower_mark_eV": -4.2, "upper_mark_eV": -1.2}, "Bi 6s": {"electrons_per_atom": 1.7, "centre_eV": -11.4, "lower_mark_eV": -12.6, "upper_mark_eV": -6.2}, "Bi 6p": {"electrons_per_atom": 3.1, "centre_eV": -3.49, "lower_mark_eV": -5.7, "upper_mark_eV": -1.0}}, "states_at_the_fermi_level_per_eV_per_atom": 0.39, "mean_states_per_eV_per_atom_in_ranges_from_the_fermi_level": {"−1.5 to 0 eV": 0.55, "−0.3 to 0 eV": 0.28, "0 to 0.3 eV": 0.56, "0 to 1.5 eV": 0.7}, "shares_at_the_fermi_level_percent": {"Bi 6p": 36, "Rh 4d": 32, "La 5d": 15, "Bi 6s": 7, "La 4f": 4, "the rest": 6}, "states_at_the_fermi_level_per_eV_per_atom_of_its_element": {"La 5d": 0.29, "La 4f": 0.073, "Rh 4d": 0.42, "Bi 6s": 0.058, "Bi 6p": 0.28}}, "ground_state": {"method": "r²SCAN+rVV10", "program": "our DFT code", "energy_above_hull_meV_per_atom": 35, "magnetic_order": "none"}, "notes_on_the_results": {"notes": ["Part of La 5d lies far down, among the s bands, which pull its lower mark down to −8.6 eV, so that isn't given as a value.", "Within 1.5 eV of the Fermi level the density of states, per eV and atom and averaged over about 0.1 eV, is highest (1.36) at the upper end of that range. Within 1.5 eV of the Fermi level it is lowest (0.25) at −0.15 eV."]}, "run_times": {"this_property": ["Our DFT code, r²SCAN+rVV10 single point with density of states (20 atoms, 320 k-points, 1,764-point k-mesh for the density of states): 18 min on 16 vCPUs (Intel Xeon)."]}}